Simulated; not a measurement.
{"property": "core-level binding energies and their shifts (XPS)", "surface": "hydroxylated β-Ga₂O₃(010), with 5.8 terminal OH and 5.8 bridging OH per nm²", "species": "What this step leaves on the surface.", "step": "First ligand exchange, on hydroxylated β-Ga₂O₃(010), with 5.8 terminal OH and 5.8 bridging OH per nm²: MgCp₂ binds at O–H and loses Cp as CpH", "equation": "O–H* + MgCp₂ → O–Mg(C₅H₅)* + CpH", "notation": "A star marks what is bound to the surface. Cp is cyclopentadienyl.", "molecules": ["MgCp₂, bis(cyclopentadienyl)magnesium", "CpH, cyclopentadiene"], "structure_from": "r²SCAN+rVV10 in our DFT code relaxed it, after a search with a learned potential. In that functional the step's energy is -1.88 eV, where a negative one is downhill. That doesn't show that the step occurs, and the product may have lower forms.", "series": ["Core levels after a step on several surfaces: MgCp₂ binds at X–H and loses Cp as CpH, changing the surface"], "slab": "The slab was cut from the bulk crystal, with 6 planes, of which the lowest 2 are held. Water was split on it, at places that were sought with the learned potential PET-MAD and ranked in r²SCAN+rVV10. Its back has the same ending, which is held too. Here its cell has 88 O, 48 Ga, 36 H, Mg and 5 C in all, on 1.37 nm², which makes 0.73 of the added species per nm². The clean face is metastable, as a rearranged form of a slab of 168 atoms lies about 0.9 eV lower in r²SCAN+rVV10.", "definition": "A binding energy is the energy that takes one electron out of that atom's core shell, with the other electrons relaxed and the nuclei held, as in the main line of an X-ray photoelectron spectrum (XPS). It counts from the clean face's vacuum level, with the substrate's own lines held where they are on the clean face, as spectra are aligned in practice. A measured spectrum counts from the sample's Fermi level, and so lies several eV lower, so it's the distances between the lines here, the substrate's included, that compare with one. A shift is this line less the other, so that a positive one is a higher binding energy. Its initial-state part is the change in the depth of the shell's Kohn–Sham level without a hole, and its final-state part is the rest, which is negative where the hole is better screened. Satellites, multiplets and vibrations are left out.", "method": "Plane-wave PAW DFT in VASP 6.6.1, in r²SCAN, HSE06 and PBEsol, all on that one structure, with a cutoff of 450 eV, real-space projectors, Gaussian smearing of 0.05 eV, the Γ point, and the Coulomb kernel cut off across the vacuum. The PAW files are O, Ga_d, H, Mg_GW and C. Each energy is the difference of two self-consistent total energies, with and without the hole (ΔSCF). The hole is spherical and has no spin, and the rest of the core is frozen. The runs have no spin. The electron leaves the slab. Our own classical correction turns the thin slab, with a hole in every cell, into a thick solid with one hole. It treats the hole as a charge in a layered dielectric (after Komsa and Pasquarello, Phys. Rev. Lett. 110, 095505, 2013), whose permittivity is the slab's own answer to a field in r²SCAN. With a hole the bands' fillings are held, with few or no empty bands, so VASP's warnings of too few bands and of their order are expected. The energy is minimised until a step gains under 3 meV, or for at most 16 steps (twice, if those still gain over 30), in PBEsol from the ground state's orbitals, and then in each other functional from the last one's. That aims at the state which grows out of the ground state, though where the hole pulls an empty level down, electrons can drift into it. Charges are Bader's, from critic2, and count the hole's own. They're only a rough guide to a shift, since a hole makes its atom's basin swell, and the border between two atoms of one element moves easily. So a species' gain of Bader electrons overstates what the hole draws from the slab, most of all where its atom is bonded to the surface. A bond here is a distance within about 0.4 Å of the sum of two covalent radii.", "scale": "The calculation gives only differences, so each functional is made to match one measured line of each element, which no shift depends on: Mg 2p3/2 at 49.5 eV from the Fermi level in magnesium (as given by the X-Ray Data Booklet), with HSE06 made to match r²SCAN on MgCp2 gas instead; C 1s at 290.84 eV in CH4 gas (as given by Wang and Chong, 2025); O 1s at 539.9 eV in H2O gas (as given by Ozaki et al., 2016); Ga 2p3/2 at 1116.4 eV from the Fermi level in gallium (as given by the X-Ray Data Booklet), with HSE06 made to match r²SCAN on GaMe3 gas instead. ", "known_errors": "Our lab check was on OH, water and small molecules on oxides, half of them on TiO₂. r²SCAN missed 14 measured shifts between two lines of one element in one sample by 0.30 eV on average, or 11% of their mean size (HSE06 by 0.31 eV and PBEsol by 0.29 eV), and by 1.1 at most, and had the right sign in 14 of the 14 of 0.2 eV or more. It missed 4 distances between lines of unlike elements by 0.34 eV on average, or 0.16% (HSE06 by 0.26 eV and PBEsol by 0.53 eV), and by 0.5 at most. That met our own marks. It had no case like this one, with such a species on this sort of substrate, so these values' errors may be larger. The scale of Mg and Ga is set in a metallic crystal, and carries over to other materials less well. On such scales r²SCAN's binding energies of gases were off from measurements by -0.1 to +0.1 eV for Sn, -1.2 to -0.3 eV for Ti, -1.1 to -0.3 eV for Cr, +0.3 to +0.4 eV for Fe and +0.2 to +0.9 eV for Co (at most 0.3%), and no other element was tested. A distance between such a line and another element's has that error too, and shifts between like compounds should be surer. On the molecules by which we chose the PAW files, r²SCAN's shifts differed on average from those of all-electron PySCF, whose whole core relaxes, by 0.29 eV for Mg (12%; 4 molecules; 0.07 eV in the final-state part alone), 0.05 eV for C (1%; 10 molecules; 0.03 eV in the final-state part alone), 0.03 eV for O (2%; 8 molecules; 0.05 eV in the final-state part alone) and 0.04 eV for Ga (2%; 4 molecules; 0.29 eV in the final-state part alone). In tests on a few insulators and semiconductors, a line moved by 0.03 eV on average and 0.16 at most with the holes twice as far apart, at the same coverage (21 holes, in PBEsol); by 0.03 eV on average and 0.10 at most with a thicker slab (9 holes, in PBEsol); by 0.01 eV on average and 0.08 at most with a finer k-mesh (15 holes, in PBEsol); by 0.03 eV on average and 0.13 at most with a cutoff of 600 eV and exact projectors (9 holes, in r²SCAN). Between our thin slabs of one compound, the distance of the substrate's own lines from each other varies by up to about 0.4 eV (0.7 in SrTiO₃). No shift of a surface species from a free molecule was checked against measurements, and such a one also has the error of the face's vacuum level. The lines are for this coverage, and include the field of the species in the other cells. In three PBEsol tests outside metals, a quarter of the coverage moved a line by 0.14 to 0.37 eV, or 14 to 27% of the species' change to the vacuum level. A line also depends on its structure: bonds 0.02 Å shorter moved one molecule's Hf 4f by 0.22 eV.", "substrate": {"about": "Its own lines are of a hole on one atom near the clean slab's middle, which is only 6 Å under its outermost atoms, moved by their initial-state shifts to the mean of that element's atoms there.", "binding_energy_eV": {"Ga 2p3/2": {"r²SCAN": 1122.49, "HSE06": 1122.66, "PBEsol": 1122.23}, "O 1s": {"r²SCAN": 535.74, "HSE06": 535.76, "PBEsol": 535.77}}, "standard_deviation_of_those_atoms'_levels_in_r²SCAN_eV": {"Ga": 0.1, "O": 0.19}, "electronic_permittivity_in_the_slab's_middle_in_r²SCAN": 3.7, "change_of_the_vacuum_level_from_the_clean_face's_in_r²SCAN_eV": 0.26}, "lines": [{"line": "Mg 2p3/2", "atom": "Mg1", "which_is": "Mg in C5H5Mg, bonded to 5 C, and to 3 O of the surface", "atoms_like_it_with_itself": 1, "bond_lengths_ang": {"C": [2.37, 2.4, 2.41, 2.45, 2.46], "surface O": [1.98, 2.02, 2.1]}, "height_over_the_clean_face's_outermost_heavy_atom_ang": 0.1, "binding_energy_eV": {"r²SCAN": 55.28, "HSE06": 55.38, "PBEsol": 55.05}, "shifts": [{"from": "free MgCp2's Mg bonded to 10 C", "eV": {"r²SCAN": -1.38, "HSE06": -1.28, "PBEsol": -1.45}, "initial-state_part_in_r²SCAN_eV": -0.71, "final-state_part_in_r²SCAN_eV": -0.67}], "in_r²SCAN": {"bader_charge_without_and_with_the_hole_e": [1.68, 2.25], "species'_gain_of_bader_electrons_with_the_hole": 0.22, "correction_for_the_hole's_images_already_included_eV": 2.64}}, {"line": "C 1s", "atom": "C2", "which_is": "C in C5H5Mg, bonded to H, 2 C and Mg", "atoms_like_it_with_itself": 5, "bond_lengths_ang": {"H": [1.08], "C": [1.41, 1.41], "Mg": [2.46]}, "height_over_the_clean_face's_outermost_heavy_atom_ang": 1.8, "binding_energy_eV": {"r²SCAN": 288.83, "HSE06": 288.89, "PBEsol": 288.88}, "shifts": [{"from": "free MgCp2's C bonded to H, 2 C and Mg", "eV": {"r²SCAN": -1.14, "HSE06": -1.12, "PBEsol": -1.2}, "initial-state_part_in_r²SCAN_eV": -0.25, "final-state_part_in_r²SCAN_eV": -0.89}], "in_r²SCAN": {"bader_charge_without_and_with_the_hole_e": [-0.15, -1.28], "species'_gain_of_bader_electrons_with_the_hole": 0.1, "range_of_the_like_atoms'_initial-state_shifts_from_this_one_eV": [-0.07, 0.08], "correction_for_the_hole's_images_already_included_eV": 2.84}}, {"line": "O 1s", "atom": "O3", "which_is": "surface O bonded to H and Ga, and to Mg of the species", "atoms_like_it_with_itself": 2, "bond_lengths_ang": {"H": [0.96], "Ga": [1.87], "species Mg": [2.02]}, "height_over_the_clean_face's_outermost_heavy_atom_ang": -0.2, "binding_energy_eV": {"r²SCAN": 537.06, "HSE06": 537.04, "PBEsol": 536.99}, "shifts": [{"from": "the substrate's own line", "eV": {"r²SCAN": 1.32, "HSE06": 1.29, "PBEsol": 1.22}, "initial-state_part_in_r²SCAN_eV": 0.23, "final-state_part_in_r²SCAN_eV": 1.09}], "in_r²SCAN": {"bader_charge_without_and_with_the_hole_e": [-1.39, -0.85], "correction_for_the_hole's_images_already_included_eV": 2.54}}, {"line": "O 1s", "atom": "O4", "which_is": "surface O bonded to 2 Ga, and to Mg of the species", "atoms_like_it_with_itself": 1, "bond_lengths_ang": {"Ga": [1.8, 1.88], "species Mg": [1.98]}, "height_over_the_clean_face's_outermost_heavy_atom_ang": -1.8, "binding_energy_eV": {"r²SCAN": 535.17, "HSE06": 535.15, "PBEsol": 535.23}, "shifts": [{"from": "the substrate's own line", "eV": {"r²SCAN": -0.57, "HSE06": -0.6, "PBEsol": -0.54}, "initial-state_part_in_r²SCAN_eV": -0.79, "final-state_part_in_r²SCAN_eV": 0.22}], "in_r²SCAN": {"bader_charge_without_and_with_the_hole_e": [-1.35, -0.8], "correction_for_the_hole's_images_already_included_eV": 2.39}}], "agreement_of_the_functionals": {"shifts_whose_sign_they_agree_on": 4, "shifts_whose_sign_they_disagree_on": 0, "their_mean_span": "0.10 eV, or 9% of the shifts' mean size"}, "clean_face's_top_atoms'_binding_energies_in_r²SCAN_eV": ["O bonded to H and Ga, 0.2 Å deep: 536.30", "O bonded to H and Ga, 0.6 Å deep: 536.90", "O bonded to H and 2 Ga, 1.7 Å deep: 536.92", "O bonded to 3 Ga, 1.9 Å deep: 535.66", "O bonded to 4 Ga, 3.3 Å deep: 535.92"], "structure": {"about": "In Å, with z along the outward normal. The atoms with lines are numbered, and the rest of the species and the slab's nearest atoms follow.", "cell_ang": [[11.595, 0.0, 0.0], [-2.913, 11.854, 0.0], [0.0, 0.0, 25.0]], "atoms": ["Mg1 0.00 0.00 0.00", "C2 0.63 -1.67 1.69", "O3 -1.54 -1.26 -0.37", "O4 0.40 0.40 -1.90", "C 1.79 -1.39 0.94", "C 2.12 -0.02 1.14", "C 1.15 0.53 2.00", "C 0.22 -0.49 2.34", "H 2.35 -2.13 0.38", "H 2.97 0.50 0.74", "H 1.13 1.55 2.36", "H -0.63 -0.38 3.00", "H 0.15 -2.64 1.78", "H -1.57 -2.03 0.21", "Ga 0.39 -0.61 -3.38", "Ga -2.35 -1.50 -2.04", "Ga 0.07 2.24 -2.04", "O -0.83 1.89 -0.37", "H 3.70 0.89 -1.23", "H 4.53 -1.46 0.21", "H -2.23 0.88 -1.21", "H 0.93 -3.68 -1.08", "O -2.67 0.43 -1.95", "O 4.74 2.01 -0.54", "O 3.18 0.38 -1.92", "O 3.08 -3.37 -1.92", "Ga 3.49 -1.52 -2.04", "O 4.83 -1.48 -0.70", "O 1.58 2.44 -3.42", "H -1.02 2.61 0.23", "H 4.34 2.79 -0.15", "O -2.67 -3.36 -1.93", "O -1.09 2.35 -3.52", "O 1.96 -1.62 -3.41", "O -1.21 -1.51 -3.51", "O 0.36 0.37 -4.95", "O 0.38 -3.50 -1.86"]}, "run_times": ["the ground state of a slab in VASP, in PBEsol and then r²SCAN and then HSE06, with its answer to a field (178 atoms): 2,759 s on 16 vCPUs (AMD EPYC).", "a core hole of a slab in VASP, in PBEsol and then r²SCAN and then HSE06, 4 runs (178 atoms): 2,247 to 4,310 s each on 16 vCPUs (AMD EPYC)."]}